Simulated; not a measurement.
{"formula": "Li4YPu3S8", "space_group": "R-3m", "property": "band gap", "method": {"name": "HSE06, without phonons or spin–orbit coupling", "program": "dft", "known_error": "We have no test on such magnets, and in our tests on four magnetic dioxides of actinides HSE06 missed the measured gap by 0.3 eV on average."}, "notes": ["Whether the gap is direct is left open, since the calculated cell is nearly 4 copies of a smaller one, whose bands it folds together.", "Spin–orbit coupling, which is left out, splits a partly filled f shell, and may change this gap markedly.", "The remaining notes are on the crystal's structure and ground state.", "A partly filled 5f shell has several states in r²SCAN, and a calculation can end in one that is up to 0.1 eV per atom above the lowest, with another gap and another ranking of the magnetic orders.", "r²SCAN puts the filled 5f levels of plutonium too high and the empty ones too low, so the real gap may be much wider than r²SCAN's.", "r²SCAN can choose the wrong magnetic order, or give one to a crystal that really has none."], "caution": "The crystal's structure or ground state is in some doubt; see the notes after the results.", "structure": {"cell": {"a": 7.979, "c": 18.493}, "sites": [["Li", "3a", 0, 0, 0], ["Li", "9e", 0.5, 0, 0], ["Y", "3b", 0, 0, 0.5], ["Pu", "9d", 0.5, 0, 0.5], ["S", "6c", 0, 0, 0.2511], ["S", "18h", 0.1644, 0.8356, 0.5837]], "relaxed_in": "r²SCAN", "starting_structure": "a calculated one from the Alexandria database"}, "values": {"band_gap_eV": 2.01, "gap_type": null, "least_direct_gap_eV": null, "band_gap_with_spin_orbit_eV": null}, "ground_state": {"method": "r²SCAN", "program": "dft", "energy_above_hull_meV_per_atom": 7, "band_gap_eV": 0.73, "band_gap_with_spin_orbit_eV": 0.59, "magnetic_order": "ferromagnetic"}, "notes_on_the_results": {"notes": ["HSE06 with spin–orbit coupling isn't set up here for magnets. The change that the coupling makes in r²SCAN would leave a gap of 1.87 eV, but what it does to this partly filled shell there needn't hold in HSE06.", "The remaining notes are on the crystal's structure and ground state.", "The ground state's moments on plutonium are the spins alone, without the orbital moments that spin–orbit coupling brings. The real moments on plutonium, and their order, may be quite different, or they may vanish."]}, "run_times": {"this_property": ["HSE06 single point with band energies, 2 runs (16 atoms, 3×3×3 k-mesh, bands at 9 k-points, spin-polarised): 6.0 to 9.8 min each on 16 vCPUs (Intel Xeon).", "PBEsol+U single point, 2 runs (16 atoms, 2×2×2 k-mesh, spin-polarised): 14 to 28 s each on 4 vCPUs (Intel Xeon).", "PBEsol+U search for the lowest filling of the orbitals (16 atoms, 2×2×2 k-mesh, spin-polarised, light settings): 82 s on 4 vCPUs (Intel Xeon).", "Together these used 4.4 vCPU-hours."]}}